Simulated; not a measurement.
{"formula": "Ni14PtAu", "space_group": "Amm2", "property": "plasma frequency and Fermi velocity", "method": {"name": "r²SCAN", "program": "The DFT code and BoltzTraP2 26.3.1", "known_error": "In our tests on 28 metals, its plasma frequencies missed the measured ones by 13% in the median and were mostly too high, most of all in the magnets Fe and FeSn, at 1.7 and 2.6 times the measured."}, "notes": ["BoltzTraP2 interpolated the bands from 9359 irreducible k-points. The sums over the Fermi surface are at 300 K, without spin–orbit coupling. The plasma frequency is Drude's, unscreened. All electrons are taken to have one mean free path λ, which isn't calculated. Correlations that make electrons heavier are left out.", "These are the figures of the magnetic order that is given, and can change much with that order.", "The remaining notes are on the crystal's structure and ground state.", "r²SCAN can give a metal moments that are too large, or that the real one lacks, and can choose the wrong order."], "values": {"plasma_frequency_eV": 5.46, "rms_fermi_velocity_1e5_m_per_s": 3.87, "resistivity_times_mean_free_path_1e-16_ohm_m2": 8.62, "lowest_plasma_frequency_eV": 4.84, "highest_plasma_frequency_eV": 5.91, "resistivity_times_mean_free_path_along_best_axis_1e-16_ohm_m2": 7.41, "resistivity_times_mean_free_path_along_worst_axis_1e-16_ohm_m2": 11.1, "spin_polarisation_of_current_percent": 54}, "structure": {"cell": {"a": 8.228, "b": 5.132, "c": 8.696}, "sites": [["Ni", "2a", 0, 0, 0], ["Ni", "2a", 0, 0, 0.5005], ["Ni", "4c", 0.24, 0, 0.1653], ["Ni", "4c", 0.2435, 0, 0.6663], ["Ni", "4d", 0, 0.2488, 0.7493], ["Ni", "4e", 0.5, 0.2497, 0.587], ["Ni", "8f", 0.2375, 0.2483, 0.9208], ["Pt", "2b", 0.5, 0, 0.8379], ["Au", "2b", 0.5, 0, 0.3373]], "relaxed_in": "r²SCAN", "starting_structure": "a calculated one from the Alexandria database"}, "ground_state": {"method": "r²SCAN", "program": "dft", "energy_above_hull_meV_per_atom": 79, "magnetic_order": "ferromagnetic"}, "notes_on_the_results": {"notes": ["The plasma frequency is 5.91 eV along b, 5.57 along c and 4.84 along a, with a root mean square of 5.46.", "The resistivity times λ is 7.41 × 10⁻¹⁶ Ω m² along b, 8.13 along c and 11.1 along a, with a harmonic mean of 8.62.", "The mean plasma frequency is 4.78 eV for the majority spin and 2.63 eV for the minority spin, which add in squares. In these sums the two spins have 0.15 and 0.72 states per eV and atom, with root-mean-square velocities of 8.12 and 2.05 × 10⁵ m/s. With one relaxation time, the current's spin polarisation is 54%, in favour of the majority spin."]}, "run_times": {"this_property": ["r²SCAN single point with band energies, 69 runs (16 atoms, 1,200 k-points, spin-polarised): from 81 s (bands at 78 k-points) to 8.9 min (bands at 253 k-points) on 16 vCPUs, summing to 5.1 h.", "BoltzTraP2, band interpolation and Boltzmann transport, 4 runs (16 atoms, 35 bands): from 16 s (78 irreducible k-points) to 40 s (1,248 irreducible k-points) on 4 vCPUs (AMD EPYC), summing to 1.9 min.", "BoltzTraP2, band interpolation and Boltzmann transport, 2 runs (16 atoms, 35 bands): 78 s (3,430 irreducible k-points) and 7.2 min (9,359 irreducible k-points) on 32 vCPUs (AMD EPYC).", "Together these used 86 vCPU-hours."]}}